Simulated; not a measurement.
{"formula": "Ti3Cu", "space_group": "P4/mmm", "property": "orbital make-up of the electronic states", "method": {"name": "r²SCAN, with Löwdin's projections of the states", "program": "our DFT code", "known_error": "In our tests on 61 crystals, our DFT code and VASP agreed within 0.05 eV on a centre and 1 point on a share nine times in ten, but another choice of orbitals often changes a share by 10 to 60% of itself, and typically moves a centre by 0.1 eV, or by 0.3 for an early metal's d and 0.7 for a metal's p."}, "notes": ["Our DFT code projects the states on free atoms' orbitals, made orthogonal by Löwdin's method, and our own script averages over energy, so counts and shares are approximate.", "A shell's centre is the mean energy of the middle 80% of its filled states, over all its element's atoms, and its marks are the means around their 10% and 90% points. Its count includes its share of the bonds, so a formally empty shell has one too.", "Energies are from the Fermi level, and states are counted down to −12 eV, or −17 for Ti 3d. A shell may have gaps between its marks, so its centre is a mean and needn't be a level. Weight in a distant band can pull a mark far out, and the centre too.", "Densities of states are of both spins, and are converged to about 5%, except beside narrow peaks and in dips. Those at the Fermi level are averaged over about 0.1 eV, so beside a steep edge they take in its tail.", "The rest of the states lies in shells that aren't named, such as most elements' outer s, or in no orbital, as between the atoms. Most metals' empty p shells aren't projected on, so their neighbours' counts and shares take in part of that weight."], "structure": {"cell": {"a": 2.885, "c": 7.535}, "sites": [["Ti", "1a", 0, 0, 0], ["Ti", "2h", 0.5, 0.5, 0.267], ["Cu", "1b", 0, 0, 0.5]], "relaxed_in": "r²SCAN", "starting_structure": "a calculated one from the Alexandria database"}, "values": {"filled_shells": {"Ti 3d": {"electrons_per_atom": 3.0, "centre_eV": -1.26, "lower_mark_eV": -3.3, "upper_mark_eV": -0.3}, "Cu 3d": {"electrons_per_atom": 9.7, "centre_eV": -3.54, "lower_mark_eV": -4.1, "upper_mark_eV": -2.5}}, "states_at_the_fermi_level_per_eV_per_atom": 0.72, "mean_states_per_eV_per_atom_in_ranges_from_the_fermi_level": {"−1.5 to 0 eV": 1.19, "−0.3 to 0 eV": 0.88, "0 to 0.3 eV": 0.94, "0 to 1.5 eV": 1.27}, "shares_at_the_fermi_level_percent": {"Ti 3d": 73, "Cu 3d": 3, "the rest": 24}, "states_at_the_fermi_level_per_eV_per_atom_of_its_element": {"Ti 3d": 0.7, "Cu 3d": 0.073}}, "ground_state": {"method": "r²SCAN", "program": "our DFT code", "energy_above_hull_meV_per_atom": 37, "magnetic_order": "none"}, "notes_on_the_results": {"notes": ["Within 1.5 eV of the Fermi level the density of states, per eV and atom and averaged over about 0.1 eV, is highest (1.91) at +1.40 eV. Within 1.5 eV of the Fermi level it is lowest (0.70) at −0.05 eV."]}, "run_times": {"this_property": ["Our DFT code, r²SCAN single point with density of states (4 atoms, 720 k-points, 4,761-point k-mesh for the density of states): 21 s on 4 vCPUs (AMD EPYC)."]}}